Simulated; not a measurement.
{"formula": "Ca2V3O8", "space_group": "C2/m", "property": "surface energy and band edges", "of": {"face": "(1 1 0)", "termination": "O, with O at 0.40 Å and CaV at 0.66 Å beneath it as cut"}, "method": {"name": "r²SCAN+U (U = 1 eV on V) on a slab, with HSE06 for the band edges that are marked so", "program": "dft", "known_error": "Magnets with a gap are untested, and on ten faces of other crystals ionisation energies were on average 0.8 eV too low in r²SCAN and 0.4 eV off in HSE06, and up to 1.7 and 1.1 too low. No slab in those tests had a U."}, "notes": ["The slab was started in the crystal's magnetic order, and no other was tried at the face.", "The band edges are the crystal's own, and leave out the face's states in the gap.", "The moments are sizes, for each element's outermost atoms, however deep those lie. Each is within a sphere whose radius is about 0.4 of its atom's shortest bond, so a change in that bond at the face changes the value by that alone.", "The cut breaks 6.8 Ca–O (2.30 Å) and 6.8 V–O (1.88 Å) bonds per nm², for the two new faces together.", "The slab is bare and stoichiometric. A learned potential (PET-OMat) chose its cut and starting positions, from which r²SCAN+U relaxed it, with its middle held. A reconstruction may have been missed.", "The remaining notes are on the crystal's structure and ground state.", "r²SCAN+U can choose the wrong magnetic order, or give one to a crystal that really has none.", "A U can give moments to a compound with one d electron that really has none, as it does the metal SrVO₃, and VO₂, whose ions really pair."], "caution": "Some of these results are doubtful; see the notes after them.", "structure": {"cell": {"a": 11.136, "b": 6.189, "c": 4.872, "beta": 111.26}, "sites": [["Ca", "4i", 0.2758, 0, 0.8403], ["V", "2a", 0, 0, 0], ["V", "4h", 0, 0.2707, 0.5], ["O", "4i", 0.0996, 0, 0.3934], ["O", "4i", 0.3975, 0, 0.5455], ["O", "8j", 0.1039, 0.2183, 0.8866]], "relaxed_in": "r²SCAN+U (U = 1 eV on V)", "starting_structure": "a calculated one from the Materials Project", "slab": {"atoms": 39, "thickness_A": 15.9, "surface_cell": {"a": 4.87, "b": 6.37, "gamma": 108.5}}}, "values": {"surface_energy_J_per_m2": 0.92, "ionisation_energy_eV": 4.88, "electron_affinity_eV": 3.92, "ionisation_energy_hse06_eV": 5.96, "electron_affinity_hse06_eV": 3.51, "gap_at_face_eV": 0.57, "filled_surface_states_above_valence_top_eV": 0.4, "tensile_surface_stress_averaged_over_directions_N_per_m": 0.2, "outer_atoms_move_out_from_slab_middle_A": {"O": -0.05}, "moment_within_spheres_of_topmost_atoms_μB": {"V": 0.65}, "their_moment_within_spheres_in_the_crystal_μB": {"V": 0.81}}, "ground_state": {"method": "r²SCAN+U", "program": "dft", "energy_above_hull_meV_per_atom": 23, "magnetic_order": "ferromagnetic", "kind_of_order_is_decided_in_this_method": false}, "notes_on_the_results": {"notes": ["In HSE06 the crystal and the slab may have their open shells in different states, so its band edges are less sure.", "The surface stress isn't converged with thickness: a thinner slab gives 0.5 N/m.", "In the slab's middle, the orbitals that have a U started from the crystal's own filling. Near its faces they went on from a thinner slab's, which had started from that too. The free atoms were slightly shaken. Some or all of the outer V ions ended in another filling than the crystal's. The outer ions' other fillings weren't searched, and one may lie lower.", "The remaining notes are on the crystal's structure and ground state.", "The magnetic order is undecided, since the lowest states are too close to rank with confidence.", "The gap depends on the order: in r²SCAN+U and on the same k-points, another state, with opposed spins and no net moment, has a gap that is 0.08 eV wider."]}, "run_times": {"this_property": ["The learned potential PET-OMat, first guess at the structure, which DFT may not use (13 atoms): 8 s on 4 vCPUs (Intel Xeon).", "The learned potential PET-OMat, screening and relaxations of candidate slabs, 3 runs (at most 96 atoms): from 72 s (1 face) to 6.0 min (15 faces) on 16 vCPUs (AMD EPYC), summing to 8.9 min.", "r²SCAN+U relaxation in a fixed cell, 9 runs (spin-polarised): from 38 s (13 atoms, 210 k-points, 5 steps) to 7.8 min (52 atoms, 12 k-points, cell with vacuum, 26 steps) on 16 vCPUs (AMD EPYC), summing to 22 min.", "r²SCAN+U single point, 12 runs (spin-polarised): from 14 s (13 atoms, 210 k-points) to 3.5 min (78 atoms, 20 k-points, cell with vacuum) on 16 vCPUs (AMD EPYC), summing to 11 min.", "r²SCAN+U single point with band energies, 3 runs (spin-polarised, cell with vacuum): from 2.4 min (39 atoms, 30 k-points, bands at 29 k-points) to 5.3 min (78 atoms, 20 k-points, bands at 20 k-points) on 16 vCPUs (AMD EPYC), summing to 11 min.", "r²SCAN+U single point with band energies, 2 runs (13 atoms, bands at 1 k-point, spin-polarised): 16 s (48 k-points) and 26 s (135 k-points) on 4 vCPUs (AMD EPYC).", "HSE06 single point with band energies (13 atoms, 48 k-points, bands at 4 k-points, spin-polarised): 27 s on 16 vCPUs (AMD EPYC).", "HSE06 single point, 3 runs (spin-polarised, cell with vacuum): from 31 min (26 atoms, 12 k-points) to 70 min (52 atoms, 9 k-points) on 16 vCPUs (AMD EPYC), summing to 2.2 h.", "Together these used 49 vCPU-hours.", "These runs were for 3 cuts of its faces together."]}}